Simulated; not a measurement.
{"formula": "LaSeF", "space_group": "P6_3/mmc", "property": "electric field gradients and quadrupole couplings", "method": {"name": "r²SCAN", "program": "dft", "known_error": "In our tests on 74 crystals, 83 quadrupole couplings of various elements lay typically 10% from the measured ones, and within 25% four times in five, though small ones can be far off."}, "notes": ["The gradients are for atoms at rest. Vzz is the tensor's principal value of largest size. A coupling is the size of eQVzz/h, for the isotope's tabulated quadrupole moment Q (Stone, IAEA, INDC(NDS)-0833, 2021).", "The remaining notes are on the crystal's structure and ground state.", "The gap in r²SCAN is typically 20 to 30% too narrow, by our tests."], "caution": "The crystal's structure or ground state is in some doubt; see the notes after the results.", "structure": {"cell": {"a": 4.223, "c": 8.246}, "sites": [["La", "2c", "1/3", "2/3", 0.25], ["Se", "2a", 0, 0, 0], ["F", "2d", "1/3", "2/3", 0.75]], "relaxed_in": "r²SCAN", "starting_structure": "a calculated one from the Materials Project"}, "values": {"sites": {"La": {"Vzz_1e21_V_per_m2": 13.0, "asymmetry": 0.0, "Vzz_axis": "along c", "isotope": "139La", "quadrupole_coupling_size_MHz": 65.0, "highest_NQR_line_MHz": 13.9}, "Se": {"Vzz_1e21_V_per_m2": 3.62, "asymmetry": 0.0}, "F": {"Vzz_1e21_V_per_m2": -5.06, "asymmetry": 0.0}}}, "ground_state": {"method": "r²SCAN", "program": "dft", "energy_above_hull_meV_per_atom": 0, "magnetic_order": "none"}, "notes_on_the_results": {"notes": ["The remaining notes are on the crystal's structure and ground state.", "Only estimates put some other structures of this formula higher, so one may still be lower. They rest partly on a stored DFT result in the DFT code's r²SCAN+D4, shifted by a fit to the scale of the DFT code's r²SCAN, and partly on structures that a learned potential relaxed, and DFT didn't."]}, "run_times": {"this_property": ["r²SCAN single point with electric field gradients (6 atoms, 405 k-points): 6 s on 4 vCPUs (Intel Xeon)."]}}